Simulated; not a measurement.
{"formula": "Cr23C6", "space_group": "P1", "property": "relaxed structure and ground state", "method": {"name": "r²SCANh", "program": "dft", "in_general": "The crystal is relaxed with density functional theory in a plane-wave PAW code, using r²SCANh, a hybrid of r²SCAN with a tenth of exact exchange, with spin. DFT starts from a learned potential's guess (PET-MAD or PET-OMat) where that lies near the starting structure, and from the starting structure too where the guess goes far. A few collinear magnetic orders are tried wherever a moment survives, and the relaxation keeps the starting symmetry unless such an order lowers it. All this is at 0 K, for perfectly ordered crystals, without zero-point energy, spin–orbit coupling, a Hubbard U or long-range dispersion forces. Here r²SCAN relaxes each crystal first and searches its magnetic orders. r²SCANh then relaxes it again on a coarser k-mesh, and its energy is corrected to the usual mesh by the change that r²SCAN shows between the two. That leaves an error of about 2 meV per atom in an insulator, and up to 20 in a metal. Where both functionals give a crystal no moments and a gap of over 0.15 eV, and r²SCAN shows that the coarser mesh displaces its structure, that is corrected in the same way."}, "caution": "Some of these results are doubtful; see the notes after them.", "structure": {"cell": {"a": 7.82, "b": 7.838, "c": 7.844, "alpha": 90.09, "beta": 119.83, "gamma": 119.9}, "sites": [["Cr", "1a", 0, 0, 0], ["Cr", "1a", 0.0001, 0.9903, 0.357], ["Cr", "1a", 0.0007, 0.3364, 0.0138], ["Cr", "1a", 0.0018, 0.9859, 0.6682], ["Cr", "1a", 0.227, 0.8281, 0.6223], ["Cr", "1a", 0.2288, 0.6018, 0.859], ["Cr", "1a", 0.2346, 0.377, 0.6276], ["Cr", "1a", 0.2354, 0.6058, 0.3914], ["Cr", "1a", 0.3349, 0.3178, 0.3521], ["Cr", "1a", 0.343, 0.9904, 0.0038], ["Cr", "1a", 0.3437, 0.9853, 0.3569], ["Cr", "1a", 0.3449, 0.3298, 0.0141], ["Cr", "1a", 0.4987, 0.2369, 0.7633], ["Cr", "1a", 0.5067, 0.7423, 0.2634], ["Cr", "1a", 0.6505, 0.6434, 0.0091], ["Cr", "1a", 0.6536, 0.6473, 0.6619], ["Cr", "1a", 0.6627, 0.9945, 0.6715], ["Cr", "1a", 0.6691, 0.9889, 0.0181], ["Cr", "1a", 0.7586, 0.6008, 0.3937], ["Cr", "1a", 0.7698, 0.3754, 0.6264], ["Cr", "1a", 0.7719, 0.1424, 0.4004], ["Cr", "1a", 0.7783, 0.3807, 0.1763], ["Cr", "1a", 0.994, 0.6624, 0.0086], ["C", "1a", 0.0009, 0.2669, 0.2889], ["C", "1a", 0.0014, 0.7136, 0.734], ["C", "1a", 0.0108, 0.7255, 0.2953], ["C", "1a", 0.4522, 0.7058, 0.7389], ["C", "1a", 0.5448, 0.2674, 0.2835], ["C", "1a", 0.9908, 0.2569, 0.7323]], "relaxed_in": "r²SCANh", "starting_structure": "a measured one from the Crystallography Open Database", "before_relaxation": {"space_group": "Fm-3m", "cell": {"a": 10.65}, "sites": [["Cr", "4a", 0, 0, 0], ["Cr", "8c", 0.25, 0.25, 0.25], ["Cr", "32f", 0.3809, 0.3809, 0.3809], ["Cr", "48h", 0, 0.1699, 0.1699], ["C", "24e", 0.2765, 0, 0]]}}, "values": {"volume_Å3_per_atom": 11.76, "density_g_per_cm3": 6.17, "formation_energy_eV_per_atom": 0.157, "band_gap_eV": 0.0, "magnetic_order": "ferrimagnetic", "net_spin_moment_μB_per_formula_unit": 4.01, "largest_atomic_spin_moment_μB": 3.46}, "measured": ["Measured at an unlisted temperature, in space group Fm-3m: a = 10.650 Å (Bowman et al., Acta Crystallographica B 28, 3102, 1972; COD 2107332). The relaxed volume is 12.9% larger. The relaxed crystal is less symmetric than the measured one: its cell's shape differs by strains of up to 0.3%, and its atoms are displaced by up to 0.14 Å."], "notes_on_the_results": {"notes": ["Relaxed Cr₂₃C₆: space group P1, 29 atoms in the primitive cell, 11.76 Å³ per atom, 6.17 g/cm³", "The crystal began in space group Fm-3m with 29 atoms in the primitive cell, and lost some of that symmetry.", "Neighbours: Cr1 has 12 Cr at 2.59 to 2.81 Å and 1 C at 2.91 Å [4 more C at 3.02 to 3.08 Å]. Cr2, Cr3, Cr4, Cr9, Cr10, Cr11, Cr12, Cr15, Cr16, Cr17, Cr18 and Cr23 have 2 C at 2.14 to 2.30 Å and 12 Cr at 2.43 to 3.16 Å. Cr5, Cr7, Cr20 and Cr22 have 3 C at 2.10 to 2.23 Å and 10 Cr at 2.53 to 2.85 Å. Cr6, Cr8, Cr19 and Cr21 have 3 C at 2.13 to 2.25 Å and 10 Cr at 2.52 to 2.83 Å. Cr13 has 16 Cr at 2.58 to 3.09 Å. Cr14 has 16 Cr (4 at 2.52 to 2.60 and 12 at 2.98 to 3.16 Å). C1, C2, C3, C4 and C5 have 8 Cr at 2.10 to 2.30 Å [CCr₈ square antiprism]. C6 has 9 Cr (8 at 2.13 to 2.28 and 1 at 2.91 Å).", "Formation energy: 0.157 eV per atom, from antiferromagnetic bcc Cr (space group Im-3m) and graphite (space group P6_3/mmc).", "Magnetism: undecided, since most of the net moment is that of Cr spins, alone or in chains or layers, on which the other spins' couplings largely cancel, and no order was obtained that differs only in that these alternate. The results here are for the one that ends lowest, which is ferrimagnetic, with a net moment of 4.01 μB per formula unit (μ₀M = 0.137 T). That doubt is from r²SCAN's search. Spins are opposed in all of the Cr2–Cr4 pairs at 2.43 Å and in all of the Cr12–Cr15 pairs at 2.45 Å. The moments within atomic spheres, whose radii are about 0.4 of each atom's shortest bond and so grow with it, are Cr1 3.46, Cr14 3.22, Cr13 −3.30, Cr19 −2.46, Cr7 2.47, Cr5 2.44, Cr21 −2.51, Cr6 −2.64, Cr22 2.62, Cr20 2.60, Cr8 −2.61, Cr23 −2.73, Cr3 2.80, Cr16 2.64, Cr9 −2.54, Cr4 −2.61, Cr2 2.64, Cr10 2.80, Cr18 −2.73, Cr12 −2.59, Cr15 2.62, Cr11 2.61, Cr17 −2.57, C3 −0.13, C6 0.12 μB. This order is the lowest that a search in r²SCAN found from 94 collinear starts. r²SCAN kept no state with parallel spins, so r²SCANh wasn't started from one, and no energy between orders is given.", "r²SCANh began from r²SCAN's result, and ran on a coarser k-mesh. r²SCAN makes this crystal a metal, unlike r²SCANh, so it can't correct the energy for that mesh, which may leave it off by a few meV per atom.", "r²SCAN had relaxed the crystal to 10.61 Å³ per atom.", "The first relaxation, in r²SCAN, ended with no gap, so r²SCANh was also started from the starting structure. That start ended within 4 meV per atom of the first, which is too near to rank them on these k-meshes. The first one's result is given.", "Band gap (r²SCANh): none, or under 0.05 eV. The band edges aren't followed once the gap has closed, so how far the bands overlap or have crossed is unknown."]}, "run_times": {"this_calculation": ["The learned potential PET-OMat, first guess at the structure, which DFT may not use (29 atoms): 7 s on 4 vCPUs (Intel Xeon).", "r²SCAN single point, 5 runs (29 atoms, spin-polarised): from 33 s (3×3×3 k-mesh) to 87 s (5×5×5 k-mesh, light settings) on 4 vCPUs, summing to 5.0 min.", "r²SCAN single point, 115 runs (spin-polarised, light settings): from 14 s (29 atoms, 5×5×5 k-mesh) to 20 min (58 atoms, 64 k-points) on 16 vCPUs, summing to 7.0 h.", "r²SCAN single point, 35 runs (29 atoms, 5×5×5 k-mesh, spin-polarised, light settings): 3.1 to 10 min each on 32 vCPUs, summing to 3.3 h.", "r²SCAN relaxation, 3 runs (29 atoms, 5×5×5 k-mesh, spin-polarised): from 21 s (5 steps) to 9.0 min (12 steps) on 16 vCPUs (AMD EPYC), summing to 9.8 min.", "r²SCAN single point, 6 runs (29 atoms, light settings): from 12 s (5×5×5 k-mesh) to 41 s (5×5×5 k-mesh, spin-polarised) on 4 vCPUs, summing to 2.3 min.", "r²SCAN single point, 29 runs (29 atoms, spin-polarised): from 9 s (5×5×5 k-mesh, light settings) to 5.7 min (7×7×7 k-mesh) on 16 vCPUs, summing to 35 min.", "r²SCAN single point, with its SCF unconverged, 24 runs (spin-polarised, light settings): from 5.0 min to 20 min (both of those: 29 atoms, 5×5×5 k-mesh) on 16 vCPUs, summing to 3.9 h.", "r²SCAN relaxation (29 atoms, 5×5×5 k-mesh, spin-polarised, 15 steps): 54 min on 16 vCPUs (AMD EPYC).", "r²SCANh single point, 3 runs (29 atoms, spin-polarised): from 2.1 min (60 k-points) to 2.7 min (3×3×3 k-mesh) on 32 vCPUs (AMD EPYC), summing to 7.2 min.", "r²SCANh single point, 3 runs (29 atoms, spin-polarised): from 11 min (3×3×3 k-mesh) to 21 min (60 k-points) on 32 vCPUs (AMD EPYC), summing to 45 min.", "r²SCANh relaxation, 2 runs (29 atoms, 3×3×3 k-mesh, spin-polarised, 7 steps): 42 to 58 min each on 32 vCPUs.", "r²SCAN single point with band energies, 4 runs (29 atoms, 7×7×7 k-mesh, spin-polarised): from 3.6 min (bands at 30 k-points) to 7.0 min (bands at 211 k-points) on 16 vCPUs, summing to 23 min.", "r²SCANh single point with band energies, 2 runs (29 atoms, 60 k-points, spin-polarised): 7.3 min (bands at 12 k-points) and 12 min (bands at 14 k-points) on 32 vCPUs (AMD EPYC).", "Together these used 404 vCPU-hours."]}}